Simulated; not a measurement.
{"property": "adsorption energy", "adsorbate": "GaEt3", "adsorbate_name": "triethylgallium", "adsorbate_formula": "C6H15Ga", "surface": "α-quartz SiO₂(0001) with 9.7 geminal silanols per nm²", "series": ["Adsorption of compounds of Ga on α-quartz SiO₂(0001) with 9.7 geminal silanols per nm², changing the ligands", "Adsorption of GaEt3 on hydroxylated SiO₂, changing its form and face"], "definition": "The energy of the slab with one adsorbate, less those of the relaxed clean slab and the free adsorbate, so that a negative one means binding. It has no zero-point, thermal or spin–orbit term.", "method": "Plane-wave PAW DFT, with a dipole correction and Gaussian smearing of 0.01 eV, extrapolated to none. r²SCAN+rVV10 relaxed the slabs at a cutoff of 570 eV with the Γ point. rev-vdW-DF2, RPBE-D3, HSE06-D3 and ωB97M-V are self-consistent single points on those structures, at 510 eV (570 for ωB97M-V). D3 is the dftd3 library's, with zero damping for RPBE and Becke–Johnson damping for HSE06. The free adsorbate is in a box, at Γ, relaxed from a conformer that the learned potential OrbMol chose. The DFT code's cutoffs are the middle of a smooth edge, and its single points have its search for lower electronic states. The slab's runs have no spin, and that with the adsorbate was tested for a magnetic state.", "slab": "The slab was cut from the bulk crystal, with five planes of Si. Its lowest layers are held at the bulk's places, and their cut bonds are capped with OH. Its top was annealed with the learned potential PET-MAD-S 1.6, and r²SCAN+rVV10 then chose among several forms. Its cell has 35 Si, 84 O and 28 H, and one adsorbate on one side, which is 0.70 per nm².", "search": "The learned potential PET-MAD with D3 and another learned potential proposed poses from 240 starts and 48 further moves. DFT took a few steps in 10 trials, and went on to relax 4. The search was for the whole molecule, and didn't look for its reactions, whose products may lie much lower. Starts were put in contact, so a barrier may lie between the gas and a structure here.", "known_errors": "Against 14 measured energies of small molecules on hydroxylated silica, r²SCAN+rVV10 failed our check. It missed them by 0.51 eV on average (95% of their mean), mostly binding too strongly, and changes between like cases by 0.30 eV (326%). The other methods' errors in the energies were 83% in rev-vdW-DF2, 78% in RPBE-D3, 101% in HSE06-D3 and 93% in ωB97M-V. All but one of those cases set a powder against the best site of a small patch of glass, which has deep hollows and strained Si. They leave out additions across a Si–O bond, by a rule made after the first results. On quartz, the one crystal, r²SCAN+rVV10's error was 5%. None of those adsorbates had Ga. In 76 adsorptions of molecules on silicon and, less often, its oxide and nitride, mostly weak ones, the mean differences from our values corrected to CCSD(T) were 8% (0.05 eV) for r²SCAN+rVV10, 10% for rev-vdW-DF2, 12% for ωB97M-V, 15% for RPBE-D3 and 17% for HSE06-D3. In 70 random cases, two searches that were at least as thorough as this one differed by over 0.05 eV in five (by up to 1.2 eV, or about 50%), and in a sixth only one of them found a minimum with the molecule whole. So a lower structure is missed in a few per cent or more. In 25 cases, 1.3 to 2 times the area moved the energy by 0.02 eV on average (1%), and 0.19 at most. In 27 cases on nine crystalline faces, a slab half as thick again moved it by 0.01 eV on average (1%) and 0.08 at most, but on rutile TiO₂(110) the thickness moved it by up to 0.3 eV (12%).", "adsorption_energy_eV": {"r²SCAN+rVV10": -0.92, "rev-vdW-DF2": -0.68, "RPBE-D3": -0.69, "HSE06-D3": -0.81, "ωB97M-V": -0.95}, "agreement": "The 5 functionals agree on the sign. They span 0.27 eV, or 29% of r²SCAN+rVV10's value.", "log10_of_the_desorption_rate_per_s": {"about": "Only an estimate, which takes the binding energy for the barrier. Its prefactor of 1e16 per second is assumed, and could be off by two or three powers of ten. Each 0.1 eV of error in the energy is about another, and r²SCAN+rVV10 mostly binds too strongly, so the true rate is probably higher, and may lie outside the range. A reaction may come first.", "150 °C": {"r²SCAN+rVV10": 5, "range_over_the_functionals": [5, 8]}, "300 °C": {"r²SCAN+rVV10": 8, "range_over_the_functionals": [8, 10]}}, "in_r²SCAN+rVV10": {"geometry": {"about": "A bond here is a distance within 0.4 Å of the sum of two covalent radii, or 0.3 Å with H, and a partial one within about 0.7 Å.", "binding": "Its Ga is near enough to the surface's O for a long or partial bond.", "bonds_to_the_surface": {"adsorbate Ga (which had bonds to 3 C) to surface O (which had bonds to 1 H and 1 Si)": {"ang": [2.37], "bond_index_ICOBI": [0.21]}}, "height_of_its_lowest_C_over_the_outermost_O_ang": 2.16, "its_most_changed_bonds_free_and_adsorbed_ang": {"Ga–C": [[1.971, 1.984], [1.971, 1.978], [1.971, 1.978]]}, "angles_free_and_adsorbed_deg": {"at its bonded Ga": [[119.9, 120.0, 120.0], [118.1, 118.4, 120.2]]}, "largest_move_in_the_slab_but_for_H_ang": {"O": 0.2}, "shortest_distance_to_its_periodic_images_ang": 6.32}, "parts_of_the_energy_eV": {"straining_the_slab": 0.08, "straining_the_adsorbate": 0.1, "between_its_periodic_images_without_the_slab": 0.0, "joining_the_two_in_those_shapes": -1.1}, "rVV10's_term_within_the_whole_eV": -0.5, "bader_charges_e": {"net_on_the_adsorbate's_atoms": -0.01, "at_its_closest_bonds_before_and_after": {"adsorbate Ga (which had bonds to 3 C)": [1.26, 1.32], "surface O (which had bonds to 1 H and 1 Si)": [-1.47, -1.47]}}, "dipole_of_the_free_adsorbate_debye": 0.01, "shift_of_the_vacuum_level_on_adsorption_eV": 0.05, "other_relaxed_structures": [{"binding": "Its Ga is bonded to 1 O of the surface.", "closest_bonds": ["adsorbate Ga (which had bonds to 3 C) to surface O (which had bonds to 1 H and 1 Si), 2.24 Å"], "energy_from_the_same_zero_eV": -0.88}], "structure": {"about": "In Å, from the slab's nearest atom, with z along the outward normal.", "cell_ang": [[12.878, 0.0, 0.0], [-6.439, 11.153, 0.0], [0.0, 0.0, 30.0]], "adsorbate": ["Ga -0.25 -1.96 2.44", "C -2.18 0.26 2.01", "C -0.83 -0.08 2.64", "H -2.51 1.28 2.24", "H -2.15 0.19 0.92", "H -2.96 -0.42 2.35", "H -0.89 0.08 3.73", "H -0.06 0.62 2.30", "C -1.21 -4.73 2.05", "C -1.59 -3.39 2.68", "H -0.24 -5.08 2.41", "H -1.94 -5.51 2.24", "H -1.13 -4.64 0.96", "H -2.57 -3.06 2.31", "H -1.72 -3.52 3.76", "C 2.60 -1.32 2.02", "C 1.68 -2.37 2.64", "H 2.44 -1.24 0.94", "H 2.41 -0.32 2.43", "H 3.66 -1.53 2.18", "H 1.88 -2.44 3.72", "H 1.90 -3.36 2.24"], "nearest_atoms_of_the_slab": ["H 0.00 0.00 0.00", "O -0.33 -2.01 0.08", "H 1.00 -4.90 -0.12", "H 4.68 -1.67 -0.09", "H 2.48 1.12 0.04", "H -0.29 -6.84 0.02", "O -2.70 -0.26 -1.54", "O 1.84 -1.84 -1.50", "O -1.79 -5.04 -1.53", "H -3.58 -3.28 -0.13", "H -2.14 2.71 0.02", "H -1.30 -2.14 -0.07", "H 3.38 -3.64 0.01", "O 0.47 0.76 -0.36", "O 1.41 -4.05 -0.38", "O -3.17 -2.42 -0.36", "O 0.67 -6.66 0.00", "H -4.53 1.49 -0.12", "O 3.43 1.34 0.00", "O -4.88 -0.30 -0.02", "O 5.10 -0.82 -0.33", "O 4.34 -3.45 0.00", "Si -3.95 -1.17 -1.04", "O -3.96 -5.03 -0.02", "O -1.19 2.92 0.00", "Si -3.04 -5.94 -1.03", "Si 0.63 -2.79 -1.02", "O -2.30 -7.20 -0.33"]}}, "orbital_levels_from_the_vacuum_eV": {"about": "A thin slab's edges differ from a thick crystal's, and may be those of either face. An empty level within 1.2 eV of the vacuum is left out.", "r²SCAN+rVV10": {"clean_slab_over_the_whole_zone": {"highest_filled": -8.37, "lowest_empty": -1.91}, "free_adsorbate": {"highest_filled": -5.84}, "with_the_adsorbate_on_the_mesh": {"highest_filled": -5.78, "lowest_empty": -1.94, "shares_of_those_on_the_adsorbate": [0.99, 0.02]}}, "HSE06": {"clean_slab_over_the_whole_zone": {"highest_filled": -9.29, "lowest_empty": -1.64}, "free_adsorbate": {"highest_filled": -6.43}, "with_the_adsorbate_on_the_mesh": {"highest_filled": -6.34, "lowest_empty": -1.67, "shares_of_those_on_the_adsorbate": [0.99, 0.02]}}}, "runs_below": "They are those on the slab with its adsorbate, and any that ran out of memory. The references' had like inputs, and are left out with their warnings. The first steps were stopped after six on purpose, which the DFT code can call a failure.", "run_times": ["relaxations with a learned potential, and not DFT (169 atoms): 91 s on one shared H100.", "search for poses with the learned potential PET-MAD-S 1.6.0 and D3 (169 atoms): 1,427 s on 16 vCPUs (Intel Xeon).", "r²SCAN+rVV10 first steps from several poses in the DFT code, 3 runs (169 atoms): 283 to 408 s each on 8 vCPUs (AMD EPYC).", "r²SCAN+rVV10 relaxation, 4 runs (169 atoms): 40 to 133 s each on 8 vCPUs (AMD EPYC).", "r²SCAN+rVV10 single point, 3 runs (169 atoms): 125 to 289 s each on 8 vCPUs (AMD EPYC).", "rev-vdW-DF2 and RPBE single points (169 atoms): 70 s on 8 vCPUs (AMD EPYC).", "HSE06 single point (169 atoms): 15 s on one H200.", "ωB97M-V single point (169 atoms): 25 s on one H200."]}